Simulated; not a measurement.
{"formula": "CaLu2O4", "space_group": "Cmcm", "property": "Seebeck coefficient against doping and temperature", "of": {"carriers": "holes"}, "method": {"name": "Boltzmann equation at a constant relaxation time, on HSE06's bands with spin–orbit coupling, as our own script fitted them to its levels and r²SCAN's", "program": "The DFT code and BoltzTraP2 26.3.1", "known_error": "In our only tests with gaps over 1 eV in r²SCAN, on three oxides and TiCoSb, whose gaps reach 2.2 eV, it fell short of all 14 measured coefficients, typically by a third."}, "notes": ["BoltzTraP2 interpolated the bands from 226 k-points that symmetry leaves distinct, and misses further points near the edges by about 2 meV.", "Each mass is that of one parabolic band with as many holes and the same conductivity or Seebeck coefficient.", "The values without an axis are for grains of all orientations side by side.", "While one sign of carrier conducts, the coefficient depends on how the relaxation time changes with energy, and not on its length. The second set of values has scattering in proportion to the density of states, which in doped crystals missed measurements by more, nearly always falling short, and sometimes had the wrong sign.", "Doping only moves the Fermi level in the static crystal's bands, which is crude at 10²¹ per cm³. Phonon drag and polarons are left out, and whether the crystal can be so doped or so heated isn't calculated.", "The remaining notes are on the crystal's structure and ground state.", "The gap in r²SCAN is typically 20 to 30% too narrow, by our tests."], "caution": "Some of these results are doubtful; see the notes after them.", "values": {"net_doping_per_cm3": [1e+18, 1e+19, 1e+20, 1e+21], "seebeck_coefficient_microvolt_per_K": {"300 K": [630, 432, 236, 71], "600 K": [707, 509, 312, 131], "900 K": [760, 562, 365, 178]}, "seebeck_coefficient_with_scattering_by_density_of_states_microvolt_per_K": {"300 K": [597, 399, 204, 36], "600 K": [664, 466, 269, 82], "900 K": [708, 509, 312, 120]}, "seebeck_coefficient_by_axis_microvolt_per_K": {"a": {"300 K": [676, 478, 279, 99], "600 K": [758, 560, 362, 176], "900 K": [818, 620, 422, 233]}, "b": {"300 K": [638, 440, 243, 68], "600 K": [707, 509, 311, 125], "900 K": [766, 567, 370, 187]}, "c": {"300 K": [625, 427, 231, 67], "600 K": [702, 504, 306, 125], "900 K": [751, 552, 355, 167]}}, "conductivity_over_relaxation_time_1e18_per_ohm_m_s": {"300 K": [0.019, 0.19, 1.9, 15], "600 K": [0.016, 0.16, 1.6, 13], "900 K": [0.013, 0.13, 1.3, 11]}, "conductivity_over_relaxation_time_by_axis_1e18_per_ohm_m_s": {"a": {"300 K": [0.0035, 0.035, 0.37, 4.7], "600 K": [0.0043, 0.043, 0.44, 4.7], "900 K": [0.0046, 0.046, 0.46, 4.7]}, "b": {"300 K": [0.0059, 0.059, 0.59, 5.3], "600 K": [0.0051, 0.051, 0.5, 4.3], "900 K": [0.0042, 0.042, 0.42, 3.7]}, "c": {"300 K": [0.047, 0.47, 4.6, 36], "600 K": [0.038, 0.38, 3.7, 31], "900 K": [0.03, 0.3, 3.0, 26]}}, "fermi_level_below_the_valence_band_top_eV": {"300 K": [-0.13, -0.07, -0.01, 0.11], "600 K": [-0.32, -0.2, -0.07, 0.08], "900 K": [-0.52, -0.34, -0.16, 0.04]}, "conductivity_mass_in_electron_masses": {"300 K": [1.5, 1.5, 1.5, 1.8], "600 K": [1.8, 1.8, 1.8, 2.1], "900 K": [2.2, 2.2, 2.2, 2.5]}, "seebeck_mass_in_electron_masses": {"300 K": [2.9, 2.9, 2.8, 2.4], "600 K": [2.6, 2.6, 2.6, 2.5], "900 K": [2.6, 2.6, 2.6, 2.6]}, "highest_power_factor_over_relaxation_time_1e10_W_per_m_K2_s": {"300 K": 12, "600 K": 24, "900 K": 36}, "doping_at_that_power_factor_per_cm3": {"300 K": 2e+20, "600 K": 6e+20, "900 K": 1e+21}, "seebeck_coefficient_at_that_power_factor_microvolt_per_K": {"300 K": 164, "600 K": 166, "900 K": 178}, "gap_of_these_bands_eV": 4.73}, "structure": {"cell": {"a": 3.231, "b": 10.742, "c": 10.746}, "sites": [["Ca", "4c", 0, 0.1129, 0.25], ["Lu", "8f", 0, 0.3675, 0.074], ["O", "4a", 0, 0, 0], ["O", "4c", 0, 0.4622, 0.25], ["O", "8f", 0, 0.267, 0.6127]], "relaxed_in": "r²SCAN", "starting_structure": "a guess, made by putting other elements into a known structure and scaling its cell"}, "ground_state": {"method": "r²SCAN", "program": "dft", "energy_above_hull_meV_per_atom": 44, "magnetic_order": "none"}, "notes_on_the_results": {"notes": ["The bands are r²SCAN's, corrected by a fit to HSE06's own levels at 53 k-points. Near the edges the fit misses a point that is left out of it by about 12 meV, on average.", "The bands have a gap of 4.73 eV, against a gap of 3.35 eV in r²SCAN with spin–orbit coupling.", "Within 0.3 eV of their top, the valence bands have maxima at Γ (one valley) and at Γ (one valley, 0.23 eV lower). Near the valence band's top the fit misses one of HSE06's own levels by 64 meV, so a valley there may be only the fit's, and the holes' masses and coefficients may be well off.", "The highest power factor is sought among the dopings of 10¹⁷ to 10²¹ per cm³ that give the coefficient the carriers' own sign, and leave the Fermi level within 0.5 eV of the gap. At 900 K it is still rising at one of those limits.", "The remaining notes are on the crystal's structure and ground state.", "Another structure of this formula, a measured one (COD 2002246) in space group Pnma, lies 12 meV per atom below the crystal."]}, "run_times": {"this_property": ["r²SCAN+SOC single point with band energies, 7 runs (14 atoms, 80 k-points): from 22 s (bands at 11 k-points) to 48 s (bands at 50 k-points) on 16 vCPUs (Intel Xeon), summing to 4.3 min.", "Gaussian-process model of a hybrid's correction to the bands, 4 runs: 2 to 3 s each on 4 vCPUs (AMD EPYC), summing to 10 s.", "HSE06+SOC single point with band energies, 4 runs (14 atoms, 24 k-points, light settings): from 72 s to 2.7 min (both of those: bands at 9 k-points) on 16 vCPUs, summing to 8.0 min.", "BoltzTraP2, band interpolation and Boltzmann transport (14 atoms, 12 bands, 226 irreducible k-points): 7 s on 4 vCPUs (AMD EPYC).", "BoltzTraP2, band interpolation and search for valleys (14 atoms, 12 bands, 226 irreducible k-points): 4 s on 4 vCPUs (AMD EPYC).", "Together these used 3.3 vCPU-hours."]}}